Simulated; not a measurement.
{"property": "binding of a point defect to a dislocation", "host": "SiC", "host_structure": "zinc-blende", "dislocation": "perfect screw dislocation", "burgers_vector": "1/2⟨110⟩, 3.08 Å long", "line": "⟨110⟩", "form": "glide set, reconstructed with a double period, which in r²SCAN lies 0.05 eV/Å above the lowest form found", "defect": "interstitial N", "series": ["Interstitials at the perfect screw dislocation (glide set) in 3C-SiC, by defect", "Interstitial N at the dislocations of 3C-SiC, by dislocation"], "definition": "The defect's energy in the perfect crystal less that at its best place found at the core, each over the same cell without it, so that a positive value means attraction. The defect is defined by the atoms added and removed, and may take any shape. The main value has the Fermi level at the middle of each method's own gap, and on each side the charge that HSE06 makes stable there, among those found. The cores' own bands keep their filling.", "cell": "A periodic cell of 576 atoms, 12.3 Å long along the line, has two straight dislocations of opposite sign. Each lies 15 Å from the nearest other, and the cell was strained to cancel its mean stress, except along the line. They were begun undissociated, and the cell is too small for widely split partials. One dislocation takes the defect.", "method": "Plane-wave PAW DFT in our DFT code, at 0 K, with no vibrations or spin–orbit coupling. Every run has a cutoff of 330 eV (the middle of its fade, and below the program's default for many elements) and Gaussian smearing of 0.01 eV. r²SCAN relaxed the structures, at its own lattice. The values in HSE06 and a dielectric-dependent r²SCAN hybrid (15.3% exact exchange, which is 1/ε∞ in r²SCAN) are single points on those. Each supercell's energy follows our DFT code's search for lower electronic states, magnetic ones included. The reference is a perfect supercell of 576 atoms with the same length along the line. Forces are under 0.02 eV/Å, at the k-point (¼, ¼, ¼). Charged cells have Kumagai and Oba's correction, with r²SCAN's static permittivity (a mean of 9.8), and the two cells are aligned by the potential at the atoms farthest from the cores. A charge counts only where our own test finds its carriers bound to the defect, and not spread through the cell or along a core. A carrier that only a hybrid's own relaxation would trap is missed.", "search": "At the core the learned potential PET-MAD made 96 relaxations, from unlike hollows and other places and from random leaps. At each charge of the main search another learned potential relaxed 76 starts. In 216 more in all, the interstitial had changed places with a near atom. DFT relaxed 12 structures: the lowest of those, and at other charges its own lowest and some with a bond opened. The perfect crystal was searched likewise, with 15 in DFT.", "known_errors": "This kind of calculation missed its small check against measurements. In Si, r²SCAN binds neutral O 44% and neutral B 90% more strongly than measured, and neutral Au 53% more weakly, though measurements average over sites. A weaker check of sites, mostly against images of nitride alloys, passed with 9 of 10: in eight cases in GaN, AlN and diamond (four from one experiment) r²SCAN puts the solute on the observed side of the core, as its size alone would, and in GaN it picks the dislocation that gathers more Al, but not the one that gathers more Mg. Binding energies in other hosts, and the charge levels, are unchecked. In 15 repeats, a cell with 1.8 times the atoms changed r²SCAN's binding by 0.025 eV (3%) on average, and by up to 0.08 eV (20%) for a charged dopant in GaAs. In 5, a longer line changed it by 0.016 eV (1%) on average. In 29 random cases, two searches from different seeds, one twice as wide and neither with exchanges of atoms, gave main values within 0.05 eV in 25. For a vacancy and an interstitial in SiC they differed by 0.6 and 0.7 eV (19 and 66%). In 6 cases the energy at some charge differed by over 0.1 eV, so the other charges and the levels are less sure. On 67 bindings in 14 semiconductors, r²SCAN in VASP differed by 0.024 eV (2%) on average, and at most by 0.18 eV (43%), for Cu in InP. That leaves out five in which VASP ended in another spin state, and those in which it gave no value. In 58 tests of r²SCAN, PBEsol and RPBE on small cells, these settings gave forces within 0.5% of those at 600 eV with the default cores.", "charge": {"at_the_core": 0, "in_the_perfect_crystal": 1}, "binding_energy_eV": {"r²SCAN": 5.02, "HSE06": 4.76, "dielectric-dependent r²SCAN hybrid": 5.02}, "agreement": "All find attraction. They span 0.26 eV, or 5% of their mean size.", "by_charge": {"+3": {"r²SCAN at the core": "3 Si at 1.71–1.81 Å, 0.0 μB, but not stable while the clean core is neutral, so the core itself may hold these carriers", "r²SCAN in the perfect crystal": "4 Si at 1.87–1.92 Å, 0.0 μB"}, "+2": {"r²SCAN at the core": "3 Si at 1.71–1.81 Å, 1.0 μB, but not stable while the clean core is neutral, so the core itself may hold these carriers", "r²SCAN in the perfect crystal": "4 Si at 1.88–1.92 Å, 1.0 μB"}, "+1": {"r²SCAN at the core": "3 Si at 1.73–1.84 Å, 0.0 μB", "r²SCAN in the perfect crystal": "1 C + 2 Si at 1.32–1.76 Å, 0.0 μB", "binding_eV": {"r²SCAN": 4.62, "HSE06": 4.49}}, "0": {"r²SCAN at the core": "3 Si at 1.73–1.87 Å, 1.0 μB", "r²SCAN in the perfect crystal": "1 C + 2 Si at 1.39–1.70 Å, 1.0 μB", "binding_eV": {"r²SCAN": 4.89, "HSE06": 4.76}}, "−1": {"r²SCAN at the core": "2 Si at 1.72 Å, 0.0 μB", "r²SCAN in the perfect crystal": "1 C + 2 Si at 1.42–1.77 Å, 0.0 μB, and metastable, as freeing carriers to a band gains 0.08 eV"}, "−3": {"r²SCAN at the core": "leaves electrons in a band", "r²SCAN in the perfect crystal": "not calculated"}}, "charge_levels": {"about": "Transitions between the charges that count, in eV above the perfect crystal's valence edge, so with no shallow, hydrogen-like ones. HSE06 has only the charges that r²SCAN makes stable, or nearly so, in or near its gap, at the core or in the crystal. The core's are given only within the window in which the clean core stays neutral, as judged by the clean array's bands and by opening a bond to trap two carriers.", "r²SCAN": {"crystal's_gap": 1.72, "in_the_perfect_crystal": {"+3/+2": 0.5, "+2/+1": 0.58, "+1/0": 0.74}, "window": [0.28, 1.72], "at_the_core": {"+1/0": 0.47, "0/−1": 0.92}, "binding_eV_with_the_Fermi_level_at_the_window's_ends": [4.1, 5.7]}, "HSE06": {"crystal's_gap": 2.23, "in_the_perfect_crystal": {"+3/+2": 0.84, "+2/+1": 0.9, "+1/0": 1.12, "0/−1": 2.2}, "window": [0.49, 2.23], "at_the_core": {"+1/0": 0.84, "0/−1": 1.25}, "binding_eV_with_the_Fermi_level_at_the_window's_ends": [3.72, 5.71]}}, "structures_in_r²SCAN": {"about": "Of the main states. Atoms are given in Å from the guest, with z along the line, and at the core y normal to {111}. The crystal's nearest neighbours are 1.89 Å apart. An interstitial's clean site is the six nearest atoms of the clean cell. A Löwdin charge depends on its basis, and suits only a comparison of the two places.", "clean_core": {"period_ang": 6.16, "in_6.16_ang_of_line": {"rings_of_3_4_5_or_7_atoms": {"5": 4, "7": 8}, "atoms_without_their_four_usual_neighbours": {"C bonded to 1 C and 3 Si": 2, "Si bonded to 3 C and 1 Si": 2}}, "shortest_and_longest_bonds_ang": {"Si–C": [1.82, 2.04], "C–C": [1.68, 1.68], "Si–Si": [2.52, 2.52]}, "least_and_greatest_bond_angle_deg": [89, 128]}, "at_the_core": {"ang_from_the_core's_middle": 0.2, "clean_site's_Voronoi_volume_percent_over_the_crystal's": 7.2, "electron's_potential_energy_at_the_clean_site_over_the_far_atoms'_eV": -0.28, "nearest_atoms": "3 Si at 1.73–1.87 Å", "host_atoms_that_moved_over_0.3_bonds": 1, "Lowdin_charge_e": -0.97, "moment_added_to_the_cell_muB": 1.0, "guest's_Hirshfeld_moment_muB": 0.02, "atoms": ["N 0.00 0.00 0.00", "Si -0.98 0.40 -1.37", "Si -0.85 0.42 1.54", "Si 1.71 0.29 -0.70", "C -0.03 -0.61 -2.54", "C 0.32 -0.47 2.60", "Si 0.22 -2.23 1.52", "C -0.92 2.27 1.45", "C 1.80 2.17 -0.54", "C 2.81 -0.39 0.60", "C -2.68 -0.29 -1.09", "Si 0.17 -2.33 -1.78", "C -0.93 2.24 -1.66", "Si 2.00 0.25 2.23", "C 1.08 -2.82 -0.08", "Si 0.89 2.81 1.10", "C -2.59 -0.27 1.96", "C -1.58 -2.81 1.01"]}, "in_the_perfect_crystal": {"nearest_atoms": "1 C + 2 Si at 1.32–1.76 Å", "host_atoms_that_moved_over_0.3_bonds": 1, "Lowdin_charge_e": -0.62, "moment_added_to_the_cell_muB": 0.0, "guest's_Hirshfeld_moment_muB": 0.11, "charge_correction_eV": 0.1, "atoms": ["N 0.00 0.00 0.00", "C 1.08 -0.76 0.00", "Si -0.48 0.38 1.65", "Si -0.52 0.32 -1.65", "Si 0.67 -2.55 -0.05", "Si 2.63 0.21 0.05", "C -0.36 2.16 -1.56", "C -2.16 -0.38 1.56", "C -0.36 2.21 1.59", "C -2.20 -0.40 -1.59", "Si -1.23 2.78 0.01", "Si -3.04 0.24 -0.01", "C 0.55 -0.41 -3.02", "C 0.57 -0.39 3.02", "C -1.17 -2.91 -0.02", "C 2.35 2.07 0.02"]}}, "run_times": ["r²SCAN relaxation of the host alone in the dipole's cell, with a search for lower electronic states, in our DFT code (576 atoms): 334 s on 16 vCPUs (AMD EPYC).", "a search of a defect's sites and shapes, with the learned potential PET-MAD, 2 runs (576 atoms): 389 to 684 s each on 16 vCPUs (Intel Xeon).", "r²SCAN relaxation of the defect in the dipole's cell, with a search for lower electronic states, in our DFT code, 12 runs (577 atoms): 20 to 41 s each on one H100.", "relaxations with a learned potential, and not DFT, 21 runs (577 atoms): 8 to 23 s each on one shared H100.", "r²SCAN relaxation of the host after the guest has left, in the dipole's cell, with a search for lower electronic states, in our DFT code, 6 runs (576 atoms): 19 to 26 s each on one H100.", "HSE06 single point of the defect in the dipole's cell, with a search for lower electronic states, in our DFT code, 5 runs (577 atoms): 30 to 43 s each on one H100.", "HSE06 single point of the host alone in the dipole's cell, with a search for lower electronic states, in our DFT code (576 atoms): 31 s on one H100.", "r²SCAN relaxation of carriers that the clean core traps, in the dipole's cell, with a search for lower electronic states, in our DFT code, 4 runs (576 atoms): 308 to 1,838 s each on 16 vCPUs (AMD EPYC).", "HSE06 single point of carriers that the clean core traps, in the dipole's cell, with a search for lower electronic states, in our DFT code (576 atoms): 28 s on one H200.", "HSE06 single point of carriers that the clean core traps, in the dipole's cell, with a search for lower electronic states, in our DFT code (576 atoms): 31 s on one H100.", "dielectric-dependent r²SCAN hybrid single point of the defect in the dipole's cell, with a search for lower electronic states, in our DFT code (577 atoms): 40 s on one H100.", "dielectric-dependent r²SCAN hybrid single point of the host alone in the dipole's cell, with a search for lower electronic states, in our DFT code (576 atoms): 40 s on one H200.", "r²SCAN relaxation of the host alone in the perfect supercell, with a search for lower electronic states, in our DFT code (576 atoms): 245 s on 16 vCPUs (AMD EPYC).", "r²SCAN relaxation of the defect in the perfect supercell, with a search for lower electronic states, in our DFT code, 15 runs (577 atoms): 19 to 108 s each on one H100.", "HSE06 single point of the defect in the perfect supercell, with a search for lower electronic states, in our DFT code, 5 runs (577 atoms): 30 to 57 s each on one H100.", "HSE06 single point of the host alone in the perfect supercell, with a search for lower electronic states, in our DFT code (576 atoms): 29 s on one H200.", "dielectric-dependent r²SCAN hybrid single point of the defect in the perfect supercell, with a search for lower electronic states, in our DFT code (577 atoms): 72 s on one H100.", "dielectric-dependent r²SCAN hybrid single point of the host alone in the perfect supercell, with a search for lower electronic states, in our DFT code (576 atoms): 36 s on one H200."]}